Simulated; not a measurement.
{"formula": "AmI3", "space_group": "R-3", "property": "lattice thermal conductivity", "of": {"temperature_K": 600}, "method": {"name": "the phonons' Boltzmann equation with three-phonon, four-phonon and isotope scattering but none by electrons or spins, and wave-like tunnelling between branches, on forces from r²SCAN+rVV10", "program": "The DFT code, phono3py 4.13 and FourPhonon 1.3, with our own scripts for the force constants", "known_error": "In our tests near 300 K, some in PBEsol, crystals that were too anharmonic for this method or had imaginary modes came out at 0.3 to 4 times the measured value."}, "notes": ["The forces are those of the ferromagnetic state that was calculated, at 0 K. Heat that the spins carry is left out, and so is their scattering of phonons. That scattering would lower the lattice's part, above all where the spins are disordered. In r²SCAN+rVV10 the crystal has no gap, or one of under 0.1 eV. Heat that electrons carry, which is most of a good metal's, is left out, and so is their scattering of phonons. In our test, InAs, InSb and black phosphorus, whose calculated gaps are under 0.1 eV, came within 13% of their measured conductivities. Cu, TiC and θ-TaN came within 15% of the lattice's part in published calculations that have that scattering, but W was 4 times as high. Al was about 2 to 3.5 times as high as published even without it. TiN, HfN, TaC and NbC, which were checked for their high values, were 4 to 9 times as high as published lattice parts.", "The supercells' electrons are smeared by 0.2 eV, which weakens any anomaly that comes from the Fermi surface.", "Am is taken as one isotope, and the defects that radioactive decay leaves in a real crystal, which lower its conductivity, are left out.", "Wavevectors q are in the reciprocal axes of the conventional cell.", "The vibrations are calculated without spin–orbit coupling, which can shift them with such heavy atoms.", "We haven't tested the vibrations of any compound of Np, Pu, Am or Cm against measurement.", "The remaining notes are on the crystal's structure and ground state.", "Nearly all the compounds of Am from which the hull is built are copies of like elements' compounds, so a missing competing phase is likelier than usual.", "A partly filled 5f shell has several states in r²SCAN, and a calculation can end in one that is up to 0.1 eV per atom above the lowest, with another gap and another ranking of the magnetic orders. In our tests against measurement, r²SCAN bound trivalent americium too weakly, by about 0.8 eV for each Am atom, and tetravalent by 0.4. So it can make americium divalent where it really isn't.", "The ground state's moments on americium are the spins alone, without the orbital moments that spin–orbit coupling brings. In trivalent americium, the usual kind, the orbital moment cancels the spin, so americium may really have no moment.", "r²SCAN+rVV10 can give a metal moments that are too large, or that the real one lacks, and can choose the wrong order."], "caution": "Some of these results are doubtful; see the notes after them.", "structure": {"cell": {"a": 7.569, "c": 21.19}, "sites": [["Am", "6c", 0, 0, 0.166], ["I", "18f", 0.0017, 0.3467, 0.413]], "relaxed_in": "r²SCAN+rVV10", "starting_structure": "a guess, made by putting other elements into another crystal's structure, with its cell estimated from like compounds, by learned potentials and a fit to DFT's volumes"}, "values": {"conductivity_W_per_m_K": null}, "ground_state": {"method": "r²SCAN+rVV10", "program": "dft", "energy_above_hull_meV_per_atom": 25, "magnetic_order": "ferromagnetic"}, "notes_on_the_results": {"notes": ["The conductivity isn't settled, since in displacements as large as thermal motion's at 600 K the cubic forces are 35.4% of the harmonic ones, and we trust force constants of the lattice at rest only up to 30%. The fitted force constants give no imaginary phonon.", "Its phonons' widths are on average 10.4% of their frequencies, where we trust this perturbation theory only up to 8%. Without four-phonon scattering, whose calculated rates are unsure once they are so high, the mean width would be 4.3%. Much of the heat would pass by tunnelling between modes, which this method overestimates in a crystal of weakly bound layers, chains or molecules. The solution itself came to 0.18 W/(m K), as a mean over directions. That and the figures below may be far off, and count as no values. In our tests, crystals that were too anharmonic mostly came out at 0.4 to 0.9 times their measured conductivities, but CuI at 4 times. The force constants were fitted to the forces in 170 randomly displaced supercells, without the long-range forces of Born charges, which need a gap.", "By direction, the solution came to 0.20 W/(m K) in the plane of a and b, and 0.13 along c. The lowest isn't settled, since much of it is tunnelling between modes, which this method overestimates across weakly bound layers or chains.", "The heat capacity is 0.94 MJ/(m³ K). In displacements as large as classical thermal motion's, the cubic forces are 35% of the harmonic ones. The strongest bonds set that figure, which says little of a loosely held atom. Over all the modes, most of which carry little heat, the phonons' widths are on average 10.4% of their frequencies, and would be 4.3% without four-phonon scattering. Four-phonon collisions make 30% of the scattering of those that carry the heat.", "Half of the heat is carried by phonons below 16 cm⁻¹, and nine tenths below 39, in a spectrum that reaches 139 and whose widest gap runs from 56 to 82. Half is carried by free paths of over 3.9 nm, in modes that hold 1.6% of the heat capacity. Half is carried by phonons that are faster than 0.89 km/s, and half by those that live longer than 3.5 ps. These medians follow whichever modes still carry the heat, so more scattering can raise them.", "By frequency, in steps of 10 cm⁻¹ from zero, the shares of the heat are 29, 35, 20, 7, 3 and 1%, with 5% above 60. By branch, counted from the lowest at each wavevector, the first 6 carry 29, 27, 26, 4, 1 and 1%, and the other 18 together 11%.", "These are the 8 modes with the largest shares of the heat on this mesh of 1,089 wavevectors, each with its number of equivalent wavevectors, its frequency, speed and lifetime, and their joint share: branch 3 at q = (1/11, 0, 0), ×6, 8 cm⁻¹, 1.7 km/s, 17 ps, 4.9%; branch 1 at q = (1/11, 0, 0), ×6, 3 cm⁻¹, 0.72 km/s, 54 ps, 2.8%; branch 2 at q = (1/11, 0, 0), ×6, 5 cm⁻¹, 1.1 km/s, 21 ps, 2.5%; branch 1 at q = (1/11, 0, 1/3), ×6, 6 cm⁻¹, 1.1 km/s, 20 ps, 2.2%; branch 1 at q = (0, 1/11, 1/3), ×6, 6 cm⁻¹, 0.99 km/s, 18 ps, 1.7%; branch 2 at q = (0, 1/11, 1/3), ×6, 7 cm⁻¹, 1.1 km/s, 15 ps, 1.7%; branch 3 at q = (0, 1/11, 1/3), ×6, 12 cm⁻¹, 1.6 km/s, 6.1 ps, 1.6%; branch 2 at q = (1/11, 0, 1/3), ×6, 7 cm⁻¹, 1.1 km/s, 15 ps, 1.6%. The modes nearest Γ also stand for the longer waves that the mesh misses, so their shares, and those of the lowest frequencies, depend on the mesh. The four-phonon rates are sampled at random, so the lifetime and share of a mode that is scattered mostly that way can be far off.", "It would be 37% higher without four-phonon scattering, the same with one isotope of each element, and the same by relaxation times, which treat every collision as resisting the flow. Tunnelling between modes gives 40% of it, or 0.07 W/(m K), which is left out of the shares of the heat above. Our own correction for the longest sound waves, which phono3py's mesh samples poorly, gives 6% of the conductivity. In grains of 100 nm, whose walls scatter every phonon, it is 0.17 W/(m K), or 94% as much. That includes 0.07 W/(m K) of tunnelling, which was calculated again with the walls' scattering added to the modes' widths. Of the heat in those grains, tunnelling aside, half is carried below 17 cm⁻¹ and nine tenths below 40, and the lowest three branches carry 82%. Tunnelling isn't calculated again for the mean values without four-phonon scattering and with one isotope of each element, but is held at 0.07 W/(m K).", "By the fitted force constants, the lowest optical mode at Γ is 32 cm⁻¹, with 100% of its kinetic energy on I; and the lowest mode of the waves that double the cell, at q = (0, 0, 3/2), is 15 cm⁻¹, moving the atoms mostly perpendicular to c, with 57% of its kinetic energy on I and 43% on Am. Under 40 cm⁻¹ the fit can be off by tens of cm⁻¹, and can hide a weak instability. A mode can be low because its atoms are heavy, so these shares needn't show which atom is held most loosely.", "At 600 K its phonons are strongly damped. Heat then also shifts their frequencies, which is left out, and can change the value by a third or more.", "Its stability wasn't tested further by a spectrum from frozen waves.", "The remaining notes are on the crystal's structure and ground state.", "The crystal lies 25 meV per atom above another structure of this formula, one built by analogy with a form of PuI₃, in space group Cmcm.", "r²SCAN puts the filled 5f levels of americium too high and the empty ones too low, which can close a gap, and then makes its magnetic order unreliable. Such salts are usually insulators, so the real crystal may well have a gap.", "Spin–orbit coupling takes the ground state's density of states at the Fermi level from 0.61 to 1.22 per eV per atom. So large a change may come from a sharp peak, and is then unreliable."]}, "run_times": {"this_property": ["Drawing of randomly displaced supercells: 2 s on 4 vCPUs (AMD EPYC).", "r²SCAN+rVV10 single point, 127 runs (spin-polarised): from 3.8 min (24 atoms, 18 k-points) to 84 min (40 atoms, 24 k-points) on 16 vCPUs, summing to 46 h.", "r²SCAN+rVV10 single point, 47 runs (spin-polarised): from 8.2 min (24 atoms, 24 k-points) to 77 min (40 atoms, 16 k-points) on 32 vCPUs, summing to 21 h.", "r²SCAN+rVV10 single point, with its SCF unconverged, 32 runs (spin-polarised): from 12 min (32 atoms, 12 k-points) to 45 min (40 atoms, 16 k-points) on 16 vCPUs, summing to 15 h.", "phono3py and FourPhonon, phonon Boltzmann transport with three-phonon scattering and randomly sampled four-phonon processes, after a fit of force constants to given forces (8 atoms, 1,089 three-phonon q-points): 2.4 min on 16 vCPUs (AMD EPYC).", "Together these used 1647 vCPU-hours."]}}